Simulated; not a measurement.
{"formula": "BaYAgS3", "space_group": "Cmcm", "property": "Seebeck coefficient against doping and temperature", "of": {"carriers": "holes"}, "method": {"name": "Boltzmann equation at a constant relaxation time, on HSE06's bands with spin–orbit coupling, as our own script fitted them to its levels and r²SCAN's", "program": "The DFT code and BoltzTraP2 26.3.1", "known_error": "In our only tests with gaps over 1 eV in r²SCAN, on three oxides and TiCoSb, whose gaps reach 2.2 eV, it fell short of all 14 measured coefficients, typically by a third. Our checks add no k-points between the lines that a note describes, so a value can occasionally be off by several times what they show, above all where many bands cross near an edge, as in a supercell."}, "notes": ["Each mass is that of one parabolic band with as many holes and the same conductivity or Seebeck coefficient.", "The values without an axis are for grains of all orientations side by side.", "While one sign of carrier conducts, the coefficient depends on how the relaxation time changes with energy, and not on its length. The second set of values has scattering in proportion to the density of states, which in doped crystals missed measurements by more, nearly always falling short, and sometimes had the wrong sign.", "Doping only moves the Fermi level in the static crystal's bands, which is crude at 10²¹ per cm³. Phonon drag and polarons are left out, and whether the crystal can be so doped or so heated isn't calculated.", "The remaining notes are on the crystal's structure and ground state.", "r²SCAN puts Cu's and Ag's filled d levels too high, so such a compound's gap is typically 0.6 to 1.1 eV too narrow, and can close."], "structure": {"cell": {"a": 4.131, "b": 13.728, "c": 10.35}, "sites": [["Ag", "4c", 0, 0.4682, 0.25], ["Ba", "4c", 0, 0.7462, 0.25], ["Y", "4a", 0, 0, 0], ["S", "4c", 0, 0.076, 0.25], ["S", "8f", 0, 0.3666, 0.05]], "relaxed_in": "r²SCAN", "starting_structure": "a calculated one from the Alexandria database"}, "values": {"net_doping_per_cm3": [1e+18, 1e+19, 1e+20, 1e+21], "seebeck_coefficient_microvolt_per_K": {"300 K": [486, 294, 145, 60], "600 K": [628, 431, 248, 108], "900 K": [703, 505, 312, 144]}, "seebeck_coefficient_with_scattering_by_density_of_states_microvolt_per_K": {"300 K": [402, 211, 63, 18], "600 K": [519, 323, 145, 42], "900 K": [595, 398, 209, 68]}, "seebeck_coefficient_by_axis_microvolt_per_K": {"a": {"300 K": [465, 273, 123, 63], "600 K": [606, 410, 232, 113], "900 K": [693, 495, 306, 148]}, "b": {"300 K": [497, 305, 152, 62], "600 K": [639, 443, 258, 110], "900 K": [710, 512, 318, 144]}, "c": {"300 K": [522, 330, 172, 57], "600 K": [649, 452, 262, 102], "900 K": [710, 512, 316, 139]}}, "conductivity_over_relaxation_time_1e18_per_ohm_m_s": {"300 K": [0.033, 0.32, 2.8, 22], "600 K": [0.026, 0.26, 2.5, 21], "900 K": [0.022, 0.22, 2.2, 19]}, "conductivity_over_relaxation_time_by_axis_1e18_per_ohm_m_s": {"a": {"300 K": [0.054, 0.52, 4.0, 25], "600 K": [0.036, 0.36, 3.2, 24], "900 K": [0.028, 0.28, 2.7, 22]}, "b": {"300 K": [0.019, 0.19, 1.8, 16], "600 K": [0.017, 0.17, 1.7, 15], "900 K": [0.015, 0.15, 1.5, 13]}, "c": {"300 K": [0.025, 0.25, 2.7, 26], "600 K": [0.026, 0.26, 2.6, 23], "900 K": [0.024, 0.24, 2.3, 20]}}, "fermi_level_below_the_valence_band_top_eV": {"300 K": [-0.08, -0.01, 0.07, 0.23], "600 K": [-0.23, -0.11, 0.02, 0.21], "900 K": [-0.41, -0.24, -0.05, 0.18]}, "conductivity_mass_in_electron_masses": {"300 K": [0.86, 0.88, 1.0, 1.3], "600 K": [1.1, 1.1, 1.1, 1.4], "900 K": [1.3, 1.3, 1.3, 1.5]}, "seebeck_mass_in_electron_masses": {"300 K": [0.94, 0.97, 1.2, 2.1], "600 K": [1.4, 1.4, 1.6, 2.0], "900 K": [1.7, 1.7, 1.7, 1.9]}, "highest_power_factor_over_relaxation_time_1e10_W_per_m_K2_s": {"300 K": 8.4, "600 K": 24, "900 K": 39}, "doping_at_that_power_factor_per_cm3": {"300 K": 7e+20, "600 K": 7e+20, "900 K": 9e+20}, "seebeck_coefficient_at_that_power_factor_microvolt_per_K": {"300 K": 73, "600 K": 124, "900 K": 152}, "with_a_coefficient_of_at_least_100_microvolt_per_K": {"highest_power_factor_over_relaxation_time_1e10_W_per_m_K2_s": {"300 K": 7.6}, "doping_at_that_power_factor_per_cm3": {"300 K": 3e+20}, "seebeck_coefficient_at_that_power_factor_microvolt_per_K": {"300 K": 101}}, "gap_of_these_bands_eV": 2.53}, "ground_state": {"method": "r²SCAN", "program": "dft", "energy_above_hull_meV_per_atom": 0, "magnetic_order": "none"}, "notes_on_the_results": {"notes": ["The bands are r²SCAN's, corrected by a fit to HSE06's own levels at 38 k-points. Near the edges the fit misses a point that is left out of it by about 3 meV, on average.", "The bands have a gap of 2.53 eV, against a gap of 1.99 eV in r²SCAN with spin–orbit coupling.", "Within 0.3 eV of their top, the valence bands have maxima at Γ (one valley), at Γ (one valley, 0.08 eV lower) and at Γ (one valley, 0.15 eV lower).", "The sums count the calculated bands' states within 1.2 eV of the band edges, with BoltzTraP2's limit on the Fermi function's argument (fd._FD_XMAX) set to 60. For the second set, our script finds the mean squared velocity at each energy in bins of 0.005 meV, on up to eight randomly shifted k-meshes.", "BoltzTraP2 interpolated the bands from 361 k-points that symmetry leaves distinct, and misses further points near the edges by about 1 meV. The crystal's lattice planes lie up to 10.4 Å apart, so each k-point near a band edge was put on a line of 12 across the zone, at right angles to those planes. As a check, the sums were repeated with lines of half as many, and with a Fourier series that is smoother from one line to the next, each time with other random shifts. That changes the given tables of Seebeck coefficients and conductivities by 4% or less, with a coefficient's size taken as at least 86 μV/K and at most 500.", "The highest power factor is sought among the dopings of 10¹⁷ to 10²¹ per cm³ that give the coefficient the carriers' own sign, and leave the Fermi level within 0.5 eV of the gap. At 300 K its coefficient is under 100 μV/K in size, so the carriers' own conduction of heat would leave a poor thermoelectric."]}, "run_times": {"this_property": ["r²SCAN+SOC single point with band energies, 4 runs (12 atoms, 48 k-points): from 14 s (bands at 6 k-points) to 47 s (bands at 90 k-points) on 16 vCPUs (Intel Xeon), summing to 2.0 min.", "Gaussian-process model of a hybrid's correction to the bands, 3 runs: 1 to 2 s each on 4 vCPUs (AMD EPYC), summing to 4 s.", "HSE06+SOC single point with band energies, 2 runs (12 atoms, 12 k-points, light settings): 2.7 min (bands at 18 k-points) and 3.2 min (bands at 14 k-points) on 16 vCPUs (Intel Xeon).", "r²SCAN+SOC single point with band energies, 2 runs (12 atoms, 48 k-points): 72 s (bands at 103 k-points) and 1.7 min (bands at 104 k-points) on 16 vCPUs (Intel Xeon).", "BoltzTraP2, band interpolation and Boltzmann transport, 3 runs (12 atoms, 11 bands): from 9 s to 15 s (both of those: 361 irreducible k-points) on 4 vCPUs, summing to 34 s.", "BoltzTraP2, band interpolation and search for valleys (12 atoms, 11 bands, 160 irreducible k-points): 4 s on 4 vCPUs (AMD EPYC).", "Together these used 3.0 vCPU-hours."]}}